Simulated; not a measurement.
{"material": "amorphous SiO₂/largely crystalline HfO₂ with an oxide layer of 75% Y and 25% Gd", "family": "dipole layers between amorphous silica and largely crystalline hafnia", "design": {"dopant": "Y", "codopant": "Gd", "share": 25}, "added_cations_1e14_per_cm2": {"Gd": 1.81, "Y": 5.44}, "method": "Learned potentials made this structure. NEP89 quenched the two films, and PET-MAD relaxed them, and then, with every mass set to 25 u, melted the middle of the stack at 5000 K, held it at 3200 K for 4.5 ps, cooled it to 1400 K in 9 ps and then to 100 K, and relaxed it. r²SCAN in VASP at 420 eV (PAW, Γ point, dipole correction) then relaxed it for up to 12 steps, towards 0.12 eV/Å. Atoms tagged 0 stayed where the potentials put them, and those tagged 2 moved as one body. A threshold shift is the vacuum step of a blank, which is the same stack with a layer of HfO₂, less this stack's. The learned potential is poor for open 4f shells, so it melted Y in place of Gd, and only the DFT relaxation tells the two apart. There Gd is trivalent, with its 4f electrons held in the core, so their levels are left out of the gap. Our DFT code has no PAW file of Eu, Gd or Yb with 4f in the core, so VASP calculated these cells. The undoped ones are our DFT code's.", "check_against_measurements": "This method missed its check: for six elements, differences between mean shifts were 0.32 V off, where 0.25 was allowed and predicting no change gives 0.44. That supports a large change's direction, and not its size. The other quantities are unchecked. Measured with Gd alone, in other stacks: about −0.35 V from a cap of unknown dose, though +0.11 V without the gate's silicon overlayer (Caraveo-Frescas et al., Applied Physics Letters, 2012). Measured with Y alone, in other stacks: −0.14 V for 0.1 nm of its oxide, and −0.22 V for 0.7 nm (Zheng et al., IEEE Transactions on Electron Devices, 2022).", "limits": "There is no silicon channel, gate metal or fixed charge, and the layer was put at the interface by hand. The potentials have no explicit long-range electrostatics. PET-MAD's energies favour large dipoles more than r²SCAN's do, so it probably exaggerates differences between layers. The slab's free faces can set its gap. The melt's height is fixed by an assumed volume for each oxide, which the added thickness mostly repeats.", "note": "This is one small glass. Its step scatters from glass to glass by 0.6 to 1.2 V, depending on the layer, so only the mean of many is a prediction. A state's shares are of its weight inside VASP's PAW spheres, and another division would give other shares.", "zero_of_the_shifts": "The blank only adds HfO₂ to HfO₂, which should shift nothing, yet its vacuum step lies 0.26 ± 0.05 V from that of the stack with no layer, for an unknown cause. So the zero of these shifts is unsure by about that much, and those from the blank were mostly more negative than the measured ones.", "threshold_shift_of_all_cells_V": {"mean": -0.417, "standard_error": 0.066, "cells": 128, "mean_from_the_stack_with_no_layer": -0.152}, "r2SCAN": {"vacuum_step_hafnia_less_silica_eV": 1.344, "slab_gap_eV": 1.741, "highest_filled_state_shares": {"Si": 0.0, "O": 0.94, "Hf": 0.05, "Gd": 0.0, "Y": 0.01}, "lowest_empty_state_shares": {"Si": 0.38, "O": 0.56, "Hf": 0.0, "Gd": 0.06, "Y": 0.0}, "threshold_shift_V": -2.748, "largest_force_left_eV_per_angstrom": 0.056, "dopants": {"Gd": {"effective_coordination_number": 5.53, "oxygen_bond_angstrom": 2.325, "share_of_its_oxygens_on_Si": 0.67, "share_of_its_oxygens_on_Hf": 0.33}, "Y": {"effective_coordination_number": 6.1, "oxygen_bond_angstrom": 2.308, "share_of_its_oxygens_on_Si": 0.35, "share_of_its_oxygens_on_Hf": 0.62}}, "Si_O_Si_bridges": 41, "oxygens_on_one_Si": 12, "O_O_bonds": 0}, "structure_from_the_learned_potentials": {"cell_angstrom": [10.5, 10.5, 29.0], "elements": "Si O Si O O Si Si O Si O O O O Si O Si O O O O Si O Si O O Si Si Si O O O O Si O O Si O O O Si O O O Si O Si O O O O O O O Si Si O O O O O O O Si Si Si O Si O O Si O O O Hf O O O Hf Hf O Hf O O O O O O O O O O Hf O O O Hf O O O Hf O O O O O Hf O O O Hf O Hf O Hf Hf O Hf O O O O O Hf Hf O Hf Hf O O O Hf O Hf Hf O O Hf O O O Hf O Hf Hf O O O Gd Y O Gd Y Y O O O O Y Y O Y O O O", "tags": "00001100011011111111101000011110101011010100110101001100111000000000110012211121221212212221111111212211222122122122121112221111221221122122211111111111111111111111", "positions_angstrom": [[4.75, 7.036, 8.557], [2.42, 5.132, 5.811], [0.911, 1.338, 6.076], [9.968, 1.146, 5.307], [8.699, 3.042, 10.84], [7.58, 5.862, 9.248], [4.015, 5.354, 6.188], [6.361, 6.863, 8.767], [9.177, 10.267, 5.74], [8.022, 0.865, 12.067], [5.472, 0.849, 12.027], [8.077, 5.046, 7.909], [1.095, 4.668, 10.571], [4.163, 0.784, 11.095], [7.214, 7.576, 13.817], [1.67, 7.419, 13.725], [3.372, 4.235, 13.084], [1.728, 8.77, 14.577], [4.565, 0.956, 9.497], [0.614, 8.271, 10.17], [1.61, 4.869, 9.142], [4.184, 5.686, 7.797], [3.72, 8.132, 11.366], [8.884, 2.545, 8.021], [4.571, 6.675, 5.4], [6.017, 2.934, 6.163], [1.333, 4.062, 6.404], [6.71, 1.505, 12.862], [5.098, 7.71, 12.083], [5.085, 8.954, 14.415], [3.554, 9.748, 11.239], [9.097, 10.41, 7.38], [2.862, 2.642, 13.198], [2.568, 8.235, 5.42], [4.067, 4.468, 15.706], [8.727, 3.839, 7.048], [0.135, 6.934, 13.451], [7.11, 1.211, 9.593], [7.56, 3.459, 5.959], [7.74, 4.096, 11.653], [10.188, 4.301, 6.411], [6.71, 1.147, 14.415], [1.618, 2.688, 5.57], [0.97, 7.788, 8.772], [1.644, 6.345, 8.578], [8.358, 1.47, 10.606], [4.386, 8.223, 7.496], [1.412, 2.518, 13.868], [6.209, 0.022, 7.415], [9.647, 0.815, 9.835], [0.701, 8.116, 7.238], [10.209, 9.089, 5.219], [1.643, 0.587, 16.116], [3.646, 5.22, 14.337], [6.171, 10.5, 5.785], [0.667, 1.459, 7.675], [8.883, 6.625, 9.781], [3.088, 1.874, 11.694], [3.851, 7.393, 9.886], [5.818, 1.536, 5.324], [7.659, 10.104, 5.21], [1.819, 3.884, 7.926], [4.148, 8.184, 5.874], [5.887, 1.155, 8.525], [1.2, 8.951, 5.934], [4.926, 4.071, 5.771], [9.696, 1.158, 8.266], [5.078, 9.391, 5.284], [6.965, 4.907, 10.439], [5.63, 7.66, 13.62], [1.77, 10.483, 5.945], [5.759, 2.565, 7.734], [4.043, 9.204, 18.118], [4.413, 2.471, 23.366], [0.413, 9.475, 21.778], [6.756, 4.168, 20.218], [6.854, 9.716, 17.898], [5.47, 9.517, 19.54], [7.079, 7.721, 22.263], [1.635, 5.982, 18.232], [4.416, 5.97, 23.365], [3.27, 0.722, 23.788], [1.568, 4.175, 20.126], [5.712, 7.72, 23.736], [1.564, 2.746, 17.945], [0.415, 5.973, 21.778], [5.663, 9.474, 21.779], [9.546, 7.671, 19.848], [0.46, 4.221, 23.733], [8.189, 2.471, 21.974], [8.191, 5.972, 21.973], [5.635, 5.871, 16.506], [6.783, 5.622, 18.191], [2.447, 7.54, 12.234], [4.264, 2.834, 17.926], [5.513, 5.882, 19.759], [1.57, 0.722, 20.01], [9.581, 0.762, 19.828], [8.519, 4.222, 23.786], [0.088, 5.953, 19.592], [5.66, 2.473, 21.779], [3.271, 7.722, 23.787], [2.392, 6.213, 14.543], [1.572, 7.748, 20.201], [0.41, 2.47, 21.775], [9.665, 2.47, 23.362], [3.269, 4.222, 23.79], [4.557, 0.608, 16.407], [5.711, 4.22, 23.735], [9.668, 9.471, 23.366], [6.926, 0.775, 20.033], [9.664, 5.97, 23.363], [0.463, 0.723, 23.735], [8.43, 4.186, 17.623], [1.828, 4.222, 22.262], [2.941, 9.472, 21.976], [2.852, 4.275, 18.5], [5.664, 5.971, 21.778], [1.439, 9.121, 18.074], [9.327, 9.416, 18.152], [4.24, 4.272, 19.959], [8.522, 0.724, 23.79], [4.415, 9.472, 23.364], [7.078, 0.722, 22.264], [8.992, 8.034, 15.827], [0.207, 9.451, 19.698], [8.084, 7.728, 18.224], [9.511, 2.364, 17.853], [2.938, 2.472, 21.977], [2.942, 5.971, 21.976], [5.584, 2.529, 19.591], [5.711, 0.723, 23.737], [1.828, 0.721, 22.261], [2.888, 7.67, 18.671], [6.859, 7.751, 19.903], [8.19, 9.472, 21.982], [1.83, 7.722, 22.261], [4.456, 0.785, 19.703], [8.521, 7.719, 23.789], [0.462, 7.723, 23.734], [7.077, 4.222, 22.261], [9.554, 4.204, 19.516], [8.223, 0.763, 18.322], [0.261, 2.475, 19.585], [6.93, 2.459, 17.895], [6.759, 3.15, 12.568], [4.176, 6.023, 17.993], [7.18, 9.485, 15.508], [0.145, 9.4, 16.247], [6.986, 4.567, 15.887], [10.213, 6.308, 11.412], [2.97, 0.744, 18.048], [0.202, 2.279, 15.85], [4.341, 7.645, 20.055], [6.565, 7.565, 16.553], [9.264, 6.11, 17.867], [9.564, 4.242, 15.929], [8.763, 6.114, 14.781], [3.39, 10.419, 14.833], [9.066, 0.478, 16.067], [5.403, 2.481, 15.923], [8.649, 5.142, 12.503], [4.979, 6.251, 14.276], [3.965, 1.935, 14.161]]}, "structure_after_r2SCAN": {"cell_angstrom": [10.5, 10.5, 29.0], "elements": "Si O Si O O Si Si O Si O O O O Si O Si O O O O Si O Si O O Si Si Si O O O O Si O O Si O O O Si O O O Si O Si O O O O O O O Si Si O O O O O O O Si Si Si O Si O O Si O O O Hf O O O Hf Hf O Hf O O O O O O O O O O Hf O O O Hf O O O Hf O O O O O Hf O O O Hf O Hf O Hf Hf O Hf O O O O O Hf Hf O Hf Hf O O O Hf O Hf Hf O O Hf O O O Hf O Hf Hf O O O Gd Y O Gd Y Y O O O O Y Y O Y O O O", "tags": "00001100011011111111101000011110101011010100110101001100111000000000110012211121221212212221111111212211222122122122121112221111221221122122211111111111111111111111", "positions_angstrom": [[4.75, 7.036, 8.557], [2.42, 5.132, 5.811], [0.911, 1.338, 6.076], [9.968, 1.146, 5.307], [8.739, 3.037, 10.75], [7.624, 5.905, 9.24], [4.015, 5.354, 6.188], [6.361, 6.863, 8.767], [9.177, 10.267, 5.74], [8.104, 0.826, 11.991], [5.564, 0.772, 11.933], [8.077, 5.046, 7.909], [1.084, 4.666, 10.597], [4.221, 0.724, 11.052], [7.559, 7.558, 13.479], [1.92, 7.315, 13.684], [3.659, 4.231, 12.87], [2.062, 8.709, 14.443], [4.571, 0.892, 9.447], [0.72, 8.351, 10.161], [1.577, 4.842, 9.162], [4.184, 5.686, 7.797], [3.838, 8.085, 11.329], [8.884, 2.545, 8.021], [4.571, 6.675, 5.4], [6.017, 2.934, 6.163], [1.333, 4.062, 6.404], [6.787, 1.465, 12.761], [5.291, 7.679, 11.886], [5.399, 8.881, 14.203], [3.619, 9.701, 11.253], [9.097, 10.41, 7.38], [3.07, 2.674, 13.068], [2.568, 8.235, 5.42], [4.415, 4.404, 15.489], [8.727, 3.839, 7.048], [0.375, 6.842, 13.499], [7.14, 1.209, 9.549], [7.56, 3.459, 5.959], [7.813, 4.083, 11.613], [10.188, 4.301, 6.411], [6.897, 1.101, 14.293], [1.618, 2.688, 5.57], [0.97, 7.788, 8.772], [1.56, 6.308, 8.565], [8.4, 1.465, 10.556], [4.386, 8.223, 7.496], [1.616, 2.661, 13.71], [6.209, 0.022, 7.415], [9.686, 0.793, 9.816], [0.701, 8.116, 7.238], [10.209, 9.089, 5.219], [2.007, 0.57, 15.866], [3.983, 5.18, 14.14], [6.171, 10.5, 5.785], [0.667, 1.459, 7.675], [8.951, 6.679, 9.705], [3.188, 1.862, 11.581], [3.828, 7.389, 9.834], [5.818, 1.536, 5.324], [7.659, 10.104, 5.21], [1.819, 3.884, 7.926], [4.148, 8.184, 5.874], [5.887, 1.155, 8.525], [1.2, 8.951, 5.934], [4.926, 4.071, 5.771], [9.696, 1.158, 8.266], [5.078, 9.391, 5.284], [7.041, 4.954, 10.441], [5.965, 7.611, 13.386], [1.77, 10.483, 5.945], [5.759, 2.565, 7.734], [4.467, 9.104, 17.861], [4.865, 2.382, 23.076], [0.865, 9.386, 21.488], [7.205, 4.066, 19.918], [7.272, 9.589, 17.656], [5.876, 9.408, 19.292], [7.531, 7.632, 21.974], [2.014, 5.903, 17.966], [4.868, 5.881, 23.075], [3.722, 0.633, 23.498], [1.996, 4.097, 19.86], [6.164, 7.631, 23.446], [1.933, 2.697, 17.694], [0.867, 5.884, 21.488], [6.115, 9.385, 21.49], [9.978, 7.613, 19.536], [0.912, 4.132, 23.443], [8.641, 2.382, 21.685], [8.643, 5.883, 21.683], [5.97, 5.76, 16.275], [7.094, 5.459, 17.915], [2.604, 7.418, 12.159], [4.616, 2.734, 17.701], [5.907, 5.802, 19.5], [1.999, 0.644, 19.73], [10.014, 0.696, 19.615], [8.971, 4.133, 23.496], [0.51, 5.896, 19.338], [6.112, 2.384, 21.489], [3.723, 7.634, 23.497], [2.728, 6.145, 14.461], [1.987, 7.666, 19.919], [0.862, 2.382, 21.485], [10.117, 2.382, 23.072], [3.721, 4.133, 23.501], [4.949, 0.501, 16.165], [6.163, 4.132, 23.445], [10.12, 9.382, 23.076], [7.351, 0.672, 19.774], [10.116, 5.882, 23.073], [0.915, 0.634, 23.445], [8.76, 4.086, 17.517], [2.28, 4.133, 21.972], [3.393, 9.384, 21.686], [3.239, 4.199, 18.252], [6.116, 5.882, 21.488], [1.856, 9.058, 17.803], [9.756, 9.417, 17.947], [4.665, 4.191, 19.685], [8.974, 0.635, 23.5], [4.867, 9.383, 23.075], [7.53, 0.633, 21.974], [9.315, 8.052, 15.751], [0.658, 9.411, 19.444], [8.564, 7.726, 17.976], [9.864, 2.292, 17.695], [3.39, 2.384, 21.687], [3.394, 5.882, 21.686], [5.97, 2.448, 19.349], [6.163, 0.634, 23.447], [2.28, 0.632, 21.971], [3.295, 7.595, 18.407], [7.274, 7.654, 19.607], [8.642, 9.383, 21.692], [2.282, 7.633, 21.972], [4.893, 0.684, 19.426], [8.973, 7.63, 23.5], [0.914, 7.634, 23.444], [7.529, 4.133, 21.972], [9.989, 4.158, 19.27], [8.63, 0.694, 18.126], [0.673, 2.402, 19.352], [7.286, 2.362, 17.658], [6.805, 3.103, 12.457], [4.534, 5.956, 17.751], [7.451, 9.483, 15.355], [0.498, 9.418, 16.025], [7.283, 4.458, 15.618], [10.238, 6.364, 11.469], [3.365, 0.654, 17.813], [0.534, 2.282, 15.678], [4.746, 7.56, 19.79], [6.995, 7.374, 16.185], [9.577, 6.029, 17.597], [9.843, 4.159, 15.81], [8.952, 6.074, 14.853], [3.732, 10.365, 14.624], [9.39, 0.464, 15.857], [5.742, 2.441, 15.766], [8.762, 5.067, 12.474], [5.313, 6.19, 14.024], [4.181, 1.938, 13.993]]}, "run_times": ["melt and quench of 2 cells with the learned potential PET-MAD, 64 runs (164 atoms): 2,762 to 4,802 s each on 4 vCPUs (AMD EPYC, Intel Xeon).", "r²SCAN relaxation in VASP, 128 runs (164 atoms): 996 to 7,577 s each on 16 vCPUs (AMD EPYC, Intel Xeon).", "HSE06 single point in VASP, 4 runs (164 atoms): 1,537 to 2,194 s each on 16 vCPUs (AMD EPYC, Intel Xeon)."]}